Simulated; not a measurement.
{"formula": "Ti2TaPtN", "space_group": "P4/mmm", "property": "optical response and colour of a metal", "method": {"name": "r²SCAN", "program": "dft", "known_error": "In our tests on 21 metals, its reflectance near 633 nm missed the measured one by 4 percentage points in the median, but by 19 to 28 in copper, TiN and AuAl₂, and in an earlier test by 38 in VN."}, "notes": ["The spectrum is that of independent particles, without local fields or spin–orbit coupling. The free electrons' damping isn't calculated, but taken as 0.1 eV. The transitions between bands are smeared by 0.1 eV, and their lifetimes, which would smooth peaks and dips, are left out.", "A reflectance is a flat surface's at normal incidence, and the colour is that of its mirror reflection in daylight. They and ε are means over polarisations. The film is free-standing and has that mean ε, and the sunlight is AM1.5G. The sphere is far smaller than the wavelength, and a value for a range is a mean over photon energy.", "These are the figures of the magnetic order that is given, and can change much with that order. The plasma energy and colour can be far off if the moments are false.", "The lowest plasmon is taken as the first energy at which ε₁ rises through zero with an ε₂ under 2, or under 5 if that zero is sharp. The strongest peak of energy loss can lie far higher. Over 8 eV ε₁ often grazes zero, so the plasmon can be many eV wide, and another zero could have counted. Its energy hasn't been tested against measurement."], "caution": "The crystal's structure or ground state is in some doubt; see the notes after the results.", "structure": {"cell": {"a": 4.081, "c": 4.201}, "sites": [["Ti", "2e", 0, 0.5, 0.5], ["Ta", "1a", 0, 0, 0], ["Pt", "1c", 0.5, 0.5, 0], ["N", "1b", 0, 0, 0.5]], "relaxed_in": "r²SCAN", "starting_structure": "a calculated one from the Alexandria database"}, "values": {"unscreened_plasma_energy_of_free_electrons_eV": 3.67, "least_unscreened_plasma_energy_over_polarisations_eV": 3.57, "polarisation_of_plasmon_and_onset": "none, as they are those of the mean ε", "lowest_plasmon_eV": 11.07, "interband_onset_eV": null, "reflectance_percent": {"450 nm": 52, "550 nm": 52, "633 nm": 54, "650 nm": 53}, "permittivity_at_633_nm": {"ε1": 3.4, "ε2": 23}, "interband_ε2": {"0.5 eV": 37, "0.75 eV": 42, "1 eV": 37, "1.25 eV": 30, "1.5 eV": 26, "2 eV": 23, "3 eV": 11, "5 eV": 9.3}, "colour_CIELAB": {"L*": 78, "a*": 0, "b*": 2, "C*": 2}, "sunlight_absorbed_by_an_opaque_piece_percent": 44, "daylight_through_a_10_nm_film_percent": 22, "width_of_hyperbolic_range_eV": 0.0, "absorption_of_a_small_sphere_in_water_um2_per_um3": {"400 to 700 nm": 16, "700 to 1350 nm": 4.9}, "mean_interband_ε2_from_800_to_2500_nm": 35}, "ground_state": {"method": "r²SCAN", "program": "dft", "energy_above_hull_meV_per_atom": 85, "magnetic_order": "ferromagnetic"}, "notes_on_the_results": {"notes": ["The free electrons' plasma energy is 3.67 eV (3.6 across c and 3.9 along c). The mean ε₁ first rises through zero at 0.59 eV, but with an ε₂ of 44 that is too damped to count as a plasmon. The lowest zero that is sharp, or has little loss, is the plasmon at 11.07 eV.", "Up to 8 eV, the mean ε₂ of the transitions between bands has local peaks of 15 at 4.2 eV and 11 at 6.5 eV. It is already over 1 at 0.3 eV, the lowest energy that is looked at, so no onset is given. A clear window, in which it stays under 1 just above the plasmon, is looked for only where the plasmon lies under 5 eV.", "At 633 nm, depending on the polarisation, it reflects 55% across c and 52% along c, a contrast of 2 points by the unrounded values.", "Between 0.5 and 5 eV, a small sphere of it in water absorbs with its most prominent peak at 3.04 eV, where its cross-section for each volume is 28 μm² per μm³ and ε is 0.39 + 9.9i for the polarisation that absorbs most. By 5 eV that cross-section has risen further, to 53. The sphere's plasmon needs ε₁ near −3.5 and a small ε₂.", "From 2.32 eV to 2.59 eV, ε₁ is negative for one polarisation and positive for another, and that is the widest of several such stretches. But to count as hyperbolic it has to be larger in size than ε₂ in both, and no such range is 0.05 eV wide. Within that stretch it comes nearest at 2.49 eV, where ε is −2.3 + 19i across c and 2.5 + 19i along c.", "The remaining notes are on the crystal's structure and ground state.", "DFT often gives a metal weak moments that the real one lacks, so this one's may not be real."]}, "run_times": {"this_property": ["r²SCAN single point with independent-particle optics (5 atoms, 1,152 k-points, 288-point k-mesh for the optics, 75 bands, k·p interpolation between the k-points, spin-polarised): 72 s on 4 vCPUs (AMD EPYC)."]}}